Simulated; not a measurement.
{"formula": "Pd3Bi2Se", "space_group": "C2/c", "property": "Bader charges", "method": {"name": "r²SCAN, with Bader's analysis of the density", "program": "our DFT code", "known_error": "In our tests on over 100 crystals, our DFT code's and VASP's mean charges of an element differed by 0.01 e in the median, and by about 0.3 e at most, in perchlorates, where our DFT code's match a calculation with all the electrons."}, "notes": ["Sites are numbered by element in the order of the structure's list, and are given only where an element's atoms differ by 0.05 e or more.", "A Bader charge is not an oxidation state: in a salt it's usually smaller, and in an alloy it also counts how the atoms share the space.", "Our own script averages the atoms' charges, and gives any maximum of the density on a bond between two like atoms of a non-metal or metalloid to those atoms.", "Electrons between the atoms, as in an electride, count as an atom's unless the density has a maximum there.", "The values leave out spin–orbit coupling."], "structure": {"cell": {"a": 12.06, "b": 5.479, "c": 7.822, "beta": 108.8}, "sites": [["Pd", "4e", 0, 0.1763, 0.25], ["Pd", "8f", 0.1278, 0.4998, 0.0646], ["Bi", "8f", 0.1897, 0.0052, 0.0952], ["Se", "4e", 0, 0.6748, 0.25]], "relaxed_in": "r²SCAN", "starting_structure": "a calculated one from the Alexandria database"}, "values": {"mean_charges_e": {"Pd": -0.23, "Bi": 0.53, "Se": -0.37}, "charges_of_unlike_sites_e": {"Pd1": -0.15, "Pd2": -0.28}, "mean_basin_volumes_Å3": {"Pd": 18.4, "Bi": 23.7, "Se": 19.7}}, "ground_state": {"method": "r²SCAN", "program": "our DFT code", "energy_above_hull_meV_per_atom": 95, "magnetic_order": "none"}, "run_times": {"this_property": ["Our DFT code, r²SCAN single point with Bader charges (12 atoms, 405 k-points): 28 s on 16 vCPUs (Intel Xeon)."]}}